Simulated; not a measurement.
{"material": "amorphous SiO₂/largely crystalline HfO₂ with an oxide layer of 50% Ba and 50% Bi", "family": "dipole layers between amorphous silica and largely crystalline hafnia", "design": {"dopant": "Ba", "codopant": "Bi", "share": 50}, "added_cations_1e14_per_cm2": {"Ba": 3.63, "Bi": 3.63}, "method": "Learned potentials made this structure. NEP89 quenched the two films, and PET-MAD relaxed them, and then, with every mass set to 25 u, melted the middle of the stack at 5000 K, held it at 3200 K for 4.5 ps, cooled it to 1400 K in 9 ps and then to 100 K, and relaxed it. r²SCAN at 500 eV (PAW, Γ point, dipole correction) then relaxed it for up to 12 steps, towards 0.12 eV/Å. Atoms tagged 0 stayed where the potentials put them, and those tagged 2 moved as one body. The undoped stacks' and crystalline oxides' values were calculated beforehand in the DFT code, with the same PAW files. A threshold shift is the vacuum step of a blank, which is the same stack with a layer of HfO₂, less this stack's.", "check_against_measurements": "This method missed its check: for six elements, differences between mean shifts were 0.32 V off, where 0.25 was allowed and predicting no change gives 0.44. That supports a large change's direction, and not its size. The other quantities are unchecked. No measured shift was compared for Ba. No measured shift was compared for Bi.", "limits": "There is no silicon channel, gate metal or fixed charge, and the layer was put at the interface by hand. The potentials have no explicit long-range electrostatics. PET-MAD's energies favour large dipoles more than r²SCAN's do, so it probably exaggerates differences between layers. The slab's free faces can set its gap. The melt's height is fixed by an assumed volume for each oxide, which the added thickness mostly repeats.", "note": "This is one small glass. Its step scatters from glass to glass by 0.6 to 1.2 V, depending on the layer, so only the mean of many is a prediction. A state's shares are as the DFT code divides it among the atoms, and another division would give other shares.", "zero_of_the_shifts": "The blank only adds HfO₂ to HfO₂, which should shift nothing, yet its vacuum step lies 0.26 ± 0.05 V from that of the stack with no layer, for an unknown cause. So the zero of these shifts is unsure by about that much, and those from the blank were mostly more negative than the measured ones.", "threshold_shift_of_all_cells_V": {"mean": -1.156, "standard_error": 0.077, "cells": 127, "mean_from_the_stack_with_no_layer": -0.893}, "r2SCAN": {"vacuum_step_hafnia_less_silica_eV": -1.311, "slab_gap_eV": 3.441, "highest_filled_state_shares": {"O": 0.95, "Si": 0.0, "Hf": 0.04, "Bi": 0.0, "Ba": 0.0}, "lowest_empty_state_shares": {"O": 0.43, "Si": 0.02, "Hf": 0.06, "Bi": 0.45, "Ba": 0.04}, "threshold_shift_V": -0.316, "largest_force_left_eV_per_angstrom": 0.087, "dopants": {"Ba": {"effective_coordination_number": 6.47, "oxygen_bond_angstrom": 2.71, "share_of_its_oxygens_on_Si": 0.43, "share_of_its_oxygens_on_Hf": 0.74}, "Bi": {"effective_coordination_number": 3.85, "oxygen_bond_angstrom": 2.207, "share_of_its_oxygens_on_Si": 0.57, "share_of_its_oxygens_on_Hf": 0.43}}, "Si_O_Si_bridges": 41, "oxygens_on_one_Si": 15, "O_O_bonds": 0}, "structure_from_the_learned_potentials": {"cell_angstrom": [10.5, 10.5, 30.0], "elements": "O O O Si O Si Si Si O O O O O O Si O Si Si O O O O O O Si O Si O O Si Si Si O Si O O O Si Si O O O O O O O O Si O O O Si O Si O O O O O O Si O Si O Si O Si O Si O Si O O O O O O O Hf O O O O O O Hf Hf Hf O Hf O Hf O O Hf O O O O O O O O O O Hf O O Hf O O O O Hf O Hf Hf O O O O Hf O Hf O O Hf O O O Hf Hf O O Hf Hf Hf Hf O Hf Hf O O Hf O Bi Ba O Bi O O Ba O Ba O Bi O O Ba O O Bi", "tags": "101000111111111001111000110001010101111100111011101011100000001001110000112112112122122211111222121211211222112211112222212112211111212222212221111111111111111111", "positions_angstrom": [[5.206, 8.249, 11.664], [4.009, 0.845, 6.035], [1.35, 2.602, 12.58], [4.506, 9.771, 6.15], [3.148, 3.468, 6.502], [2.521, 4.906, 7.099], [3.459, 4.848, 10.045], [9.039, 2.972, 9.53], [3.359, 1.039, 17.208], [1.077, 5.292, 13.294], [7.661, 1.806, 13.128], [0.588, 9.118, 12.492], [3.817, 5.118, 13.929], [9.114, 7.243, 12.592], [4.96, 9.916, 11.492], [4.399, 2.02, 8.395], [7.486, 9.611, 6.341], [4.008, 2.045, 10.0], [6.806, 6.982, 13.706], [2.396, 1.947, 10.241], [5.844, 10.33, 12.902], [7.993, 0.663, 6.2], [10.472, 0.589, 6.584], [8.596, 8.468, 5.927], [6.428, 7.009, 15.276], [6.858, 6.258, 11.218], [9.773, 7.464, 6.483], [3.448, 8.718, 5.439], [9.188, 4.302, 8.612], [4.269, 2.376, 17.551], [3.411, 1.947, 7.097], [7.759, 6.341, 12.592], [0.634, 7.739, 5.593], [1.39, 2.973, 11.005], [2.069, 1.305, 7.756], [4.916, 7.525, 15.578], [2.001, 4.467, 10.656], [9.513, 8.747, 12.103], [2.445, 5.992, 13.815], [7.716, 3.027, 10.422], [2.666, 6.396, 6.391], [0.243, 10.16, 8.98], [9.371, 8.652, 10.49], [4.449, 3.582, 10.378], [2.493, 7.327, 12.825], [9.349, 5.873, 6.41], [5.765, 9.91, 10.017], [1.998, 8.489, 11.802], [1.423, 8.094, 10.283], [8.902, 1.745, 8.478], [4.653, 1.142, 11.18], [9.834, 4.478, 7.124], [4.194, 6.065, 10.773], [7.332, 0.249, 13.485], [10.376, 2.852, 10.445], [1.863, 9.152, 7.279], [10.144, 7.732, 8.06], [6.03, 9.548, 5.568], [9.42, 3.087, 6.318], [0.948, 4.583, 7.272], [9.185, 1.55, 6.878], [3.348, 5.159, 8.456], [5.494, 7.025, 10.687], [7.209, 9.273, 7.904], [2.166, 7.961, 6.164], [7.514, 7.873, 16.104], [0.08, 8.594, 9.404], [8.193, 4.79, 12.891], [1.078, 0.036, 7.64], [4.611, 9.432, 7.748], [5.838, 8.989, 8.702], [5.655, 7.423, 9.09], [5.722, 2.064, 16.901], [5.492, 7.605, 20.975], [1.543, 4.31, 24.509], [9.727, 3.412, 18.021], [0.392, 8.039, 20.833], [3.982, 0.801, 24.559], [9.579, 2.767, 19.947], [2.823, 7.371, 20.078], [1.578, 2.564, 22.552], [7.555, 9.813, 18.922], [1.542, 0.81, 24.505], [6.794, 7.805, 24.51], [1.458, 2.492, 18.794], [5.419, 4.305, 23.036], [0.171, 4.307, 23.034], [8.088, 6.054, 24.134], [2.946, 4.788, 20.369], [1.141, 6.053, 20.27], [1.214, 5.62, 18.293], [4.261, 5.461, 15.995], [6.62, 5.984, 19.18], [3.984, 4.303, 24.56], [5.419, 0.803, 23.037], [9.232, 0.806, 24.561], [4.438, 2.656, 19.181], [1.58, 9.555, 22.551], [1.137, 2.287, 15.947], [9.235, 4.305, 24.559], [3.178, 9.659, 11.792], [1.416, 9.943, 18.981], [9.551, 2.558, 22.744], [4.176, 6.15, 17.909], [6.318, 5.439, 15.795], [8.086, 9.553, 24.135], [9.556, 9.558, 22.746], [4.303, 2.553, 22.746], [6.339, 9.413, 20.398], [5.453, 4.409, 20.965], [6.829, 6.056, 22.55], [9.554, 6.056, 22.74], [2.891, 0.928, 20.907], [6.332, 2.704, 20.358], [9.583, 0.608, 17.252], [7.83, 6.092, 20.677], [8.085, 2.555, 24.136], [4.304, 9.552, 22.743], [6.83, 9.55, 22.552], [6.794, 4.307, 24.506], [1.544, 7.804, 24.503], [1.303, 0.806, 17.361], [1.58, 6.052, 22.547], [1.075, 3.97, 17.15], [3.473, 3.674, 16.84], [4.304, 6.053, 22.743], [0.168, 0.809, 23.036], [10.336, 4.73, 15.798], [5.869, 0.841, 20.967], [0.514, 3.987, 20.867], [9.555, 9.297, 19.708], [2.481, 2.814, 20.486], [9.236, 7.804, 24.556], [8.102, 3.886, 20.713], [0.171, 7.804, 23.031], [5.422, 7.803, 23.036], [2.835, 6.052, 24.132], [2.834, 2.555, 24.135], [3.984, 7.802, 24.56], [2.694, 9.522, 20.449], [2.836, 9.552, 24.134], [6.828, 2.554, 22.553], [6.791, 0.804, 24.506], [4.53, 6.065, 19.86], [1.28, 9.925, 15.942], [9.438, 9.35, 15.984], [8.682, 5.973, 17.444], [8.52, 9.808, 12.802], [6.652, 3.339, 12.121], [9.838, 8.413, 17.895], [8.158, 8.149, 20.682], [5.656, 9.767, 16.977], [9.601, 5.972, 19.858], [2.503, 0.861, 13.968], [7.671, 2.145, 18.954], [10.287, 3.828, 13.869], [9.861, 0.81, 20.521], [4.484, 9.485, 19.454], [2.205, 7.868, 17.382], [2.352, 6.284, 15.454], [7.486, 0.111, 15.112], [8.069, 2.184, 16.897]]}, "structure_after_r2SCAN": {"cell_angstrom": [10.5, 10.5, 30.0], "elements": "O O O Si O Si Si Si O O O O O O Si O Si Si O O O O O O Si O Si O O Si Si Si O Si O O O Si Si O O O O O O O O Si O O O Si O Si O O O O O O Si O Si O Si O Si O Si O Si O O O O O O O Hf O O O O O O Hf Hf Hf O Hf O Hf O O Hf O O O O O O O O O O Hf O O Hf O O O O Hf O Hf Hf O O O O Hf O Hf O O Hf O O O Hf Hf O O Hf Hf Hf Hf O Hf Hf O O Hf O Bi Ba O Bi O O Ba O Ba O Bi O O Ba O O Bi", "tags": "101000111111111001111000110001010101111100111011101011100000001001110000112112112122122211111222121211211222112211112222212112211111212222212221111111111111111111", "positions_angstrom": [[5.072, 8.234, 11.614], [4.009, 0.845, 6.035], [1.342, 2.599, 12.52], [4.506, 9.771, 6.15], [3.148, 3.468, 6.502], [2.521, 4.906, 7.099], [3.414, 4.838, 10.037], [8.984, 2.982, 9.525], [2.872, 0.961, 16.78], [0.697, 5.21, 12.998], [7.386, 1.871, 13.066], [0.447, 9.188, 12.393], [3.448, 4.995, 13.639], [8.955, 7.355, 12.593], [4.82, 9.888, 11.431], [4.399, 2.02, 8.395], [7.486, 9.611, 6.341], [3.918, 2.03, 9.968], [6.596, 6.991, 13.57], [2.303, 1.983, 10.151], [5.657, 10.297, 12.853], [7.993, 0.663, 6.2], [10.472, 0.589, 6.584], [8.596, 8.468, 5.927], [5.991, 6.989, 15.063], [6.816, 6.274, 11.138], [9.773, 7.464, 6.483], [3.448, 8.718, 5.439], [9.188, 4.302, 8.612], [3.778, 2.29, 17.148], [3.411, 1.947, 7.097], [7.654, 6.384, 12.541], [0.634, 7.739, 5.593], [1.331, 2.999, 10.965], [2.069, 1.305, 7.756], [4.449, 7.455, 15.24], [1.938, 4.486, 10.597], [9.368, 8.828, 12.033], [2.066, 5.859, 13.551], [7.636, 3.053, 10.379], [2.666, 6.396, 6.391], [0.243, 10.16, 8.98], [9.247, 8.686, 10.425], [4.377, 3.554, 10.384], [2.225, 7.264, 12.699], [9.349, 5.873, 6.41], [5.741, 9.901, 10.019], [1.839, 8.484, 11.728], [1.31, 8.06, 10.226], [8.902, 1.745, 8.478], [4.505, 1.086, 11.124], [9.834, 4.478, 7.124], [4.164, 6.034, 10.768], [7.121, 0.3, 13.357], [10.286, 2.871, 10.489], [1.863, 9.152, 7.279], [10.144, 7.732, 8.06], [6.03, 9.548, 5.568], [9.42, 3.087, 6.318], [0.948, 4.583, 7.272], [9.185, 1.55, 6.878], [3.348, 5.159, 8.456], [5.432, 7.019, 10.658], [7.209, 9.273, 7.904], [2.166, 7.961, 6.164], [6.978, 7.896, 15.97], [-0.004, 8.609, 9.387], [8.06, 4.836, 12.853], [1.078, 0.036, 7.64], [4.611, 9.432, 7.748], [5.838, 8.989, 8.702], [5.655, 7.423, 9.09], [5.223, 2.036, 16.451], [4.899, 7.539, 20.577], [0.92, 4.229, 24.098], [9.267, 3.33, 17.674], [-0.214, 7.936, 20.456], [3.359, 0.72, 24.148], [9.01, 2.692, 19.581], [2.262, 7.3, 19.712], [0.955, 2.482, 22.142], [7.043, 9.764, 18.565], [0.919, 0.729, 24.095], [6.172, 7.723, 24.099], [1.002, 2.414, 18.418], [4.797, 4.223, 22.625], [-0.452, 4.225, 22.623], [7.465, 5.972, 23.723], [2.38, 4.701, 19.983], [0.563, 5.986, 19.885], [0.669, 5.59, 17.918], [3.849, 5.339, 15.682], [6.073, 5.882, 18.807], [3.362, 4.222, 24.149], [4.796, 0.721, 22.626], [8.61, 0.725, 24.151], [3.945, 2.559, 18.767], [0.957, 9.473, 22.141], [0.621, 2.226, 15.602], [8.612, 4.224, 24.148], [3.045, 9.615, 11.719], [0.917, 9.872, 18.63], [8.928, 2.476, 22.333], [3.646, 6.042, 17.568], [5.901, 5.408, 15.536], [7.463, 9.472, 23.724], [8.933, 9.477, 22.335], [3.68, 2.472, 22.335], [5.784, 9.334, 20.001], [4.861, 4.306, 20.567], [6.207, 5.974, 22.139], [8.931, 5.974, 22.329], [2.398, 0.853, 20.545], [5.775, 2.621, 19.956], [9.134, 0.524, 16.978], [7.27, 6.005, 20.299], [7.462, 2.474, 23.726], [3.682, 9.471, 22.333], [6.208, 9.468, 22.142], [6.171, 4.226, 24.095], [0.921, 7.722, 24.092], [0.781, 0.733, 17.043], [0.958, 5.97, 22.136], [0.656, 3.917, 16.822], [2.962, 3.585, 16.478], [3.682, 5.971, 22.332], [-0.454, 0.727, 22.625], [9.923, 4.673, 15.466], [5.313, 0.757, 20.558], [-0.061, 3.914, 20.466], [8.995, 9.225, 19.359], [1.935, 2.737, 20.141], [8.613, 7.722, 24.145], [7.528, 3.804, 20.342], [-0.451, 7.723, 22.62], [4.8, 7.721, 22.626], [2.213, 5.971, 23.721], [2.212, 2.473, 23.724], [3.362, 7.721, 24.149], [2.184, 9.456, 20.084], [2.213, 9.47, 23.723], [6.205, 2.472, 22.142], [6.169, 0.722, 24.095], [3.97, 5.978, 19.505], [0.814, 9.842, 15.644], [8.989, 9.225, 15.72], [8.236, 5.855, 17.076], [8.372, 9.929, 12.692], [6.498, 3.465, 12.017], [9.361, 8.3, 17.603], [7.574, 8.065, 20.305], [5.146, 9.741, 16.608], [9.031, 5.873, 19.478], [2.282, 0.771, 13.869], [7.15, 2.064, 18.57], [10.024, 3.639, 13.634], [9.362, 0.743, 20.199], [3.945, 9.408, 19.027], [1.769, 7.796, 17.026], [1.936, 6.088, 15.193], [7.218, 0.132, 14.987], [7.623, 2.098, 16.518]]}, "run_times": ["melt and quench of 2 cells with the learned potential PET-MAD, 64 runs (162 atoms): 2,281 to 5,493 s each on 4 vCPUs (AMD EPYC, Intel Xeon).", "r²SCAN relaxation, 128 runs (162 atoms): 98 to 1,058 s each on 16 vCPUs (AMD EPYC, Intel Xeon).", "HSE06 single point, 4 runs (162 atoms): 398 to 1,083 s each on 16 vCPUs (AMD EPYC, Intel Xeon)."]}